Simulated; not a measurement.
{"series": "Ions by the loss of NH3 from W(CO)ₙ(NH3), in the gas", "what_changes": "the number of CO ligands, n", "about": "These values are gathered from the members' own records, and the series may have further members that aren't given here. A pair of members is compared in the methods that have both. The methods disagree on it if two put it in opposite orders, each by more than any stated margin, and it's otherwise too close to tell if one is within that margin. Signs are counted likewise. A percentage is null where the mean size is within the margin. Agreement between methods doesn't show that they're right.", "quantities": [{"quantity": "the threshold at 0 K of dissociative ionisation, in eV", "methods_and_checks": ["A threshold is the least energy that an electron has to bring for the parts at rest, with no barrier or resonance calculated, and a negative one means that the step gives out energy. Single points in PySCF, in a triple-zeta basis with diffuse functions (quadruple zeta for CCSD(T)), on ωB97X-D3(BJ) structures, with a shared spin–orbit shift and, unless the value is vertical, zero-point energy. A member may never have been made. Each ion has the lowest form that any start reached. Other isomers weren't searched for, and may lie lower. The check that follows covers only the members that are marked as within it. On 16 measured thresholds of dissociative ionisation (of halomethanes, three hydrides and three carbonyls), ωB97M-V is off by a mean of 0.25 eV (2.1%), which passes the limit of 3% that was set beforehand, as do its trends."], "members": [{"member": "e⁻ + W(NH3) → W⁺ + NH3 + 2 e⁻", "ωB97M-V": 8.75, "PBE0-D3(BJ)": 8.58, "r²SCAN-D4": 8.54, "B2GP-PLYP-D3(BJ)": 8.72, "CCSD(T)": 8.69}, {"member": "e⁻ + W(CO)2(NH3) → W(CO)2⁺ + NH3 + 2 e⁻", "note": "The sextet of W(CO)2⁺ lies too close to its quartet to be sure of its spin.", "ωB97M-V": 8.58, "PBE0-D3(BJ)": 8.86, "r²SCAN-D4": 8.96, "B2GP-PLYP-D3(BJ)": 9.03, "CCSD(T)": 8.83}, {"member": "e⁻ + W(CO)3(NH3) → W(CO)3⁺ + NH3 + 2 e⁻", "ωB97M-V": 9.35, "PBE0-D3(BJ)": 9.72, "r²SCAN-D4": 9.82, "B2GP-PLYP-D3(BJ)": 9.9, "CCSD(T)": 9.7}, {"member": "e⁻ + W(CO)4(NH3) → W(CO)4⁺ + NH3 + 2 e⁻", "note": "ωB97M-V lies 0.43 eV outside the other functionals' range for this value, so the main value is unsure. In smaller compounds of transition metals where it did so, CCSD(T) usually lay towards the others.", "ωB97M-V": 9.34, "PBE0-D3(BJ)": 9.77, "r²SCAN-D4": 9.92, "B2GP-PLYP-D3(BJ)": 9.92}, {"member": "e⁻ + W(CO)5(NH3) → W(CO)5⁺ + NH3 + 2 e⁻", "note": "ωB97M-V lies 0.49 eV outside the other functionals' range for this value, so the main value is unsure. In smaller compounds of transition metals where it did so, CCSD(T) usually lay towards the others.", "ωB97M-V": 9.29, "PBE0-D3(BJ)": 9.78, "r²SCAN-D4": 9.97, "B2GP-PLYP-D3(BJ)": 9.9}], "agreement": {"margin": 0.05, "all methods": {"on_each_member's_sign": {"agree": 5, "disagree": 0}, "on_each_pair's_order": {"agree": 6, "disagree": 2, "too_close_to_tell": 2}}, "PBE0-D3(BJ) against ωB97M-V": {"on_each_member's_sign": {"agree": 5, "disagree": 0}, "on_each_pair's_order": {"agree": 6, "disagree": 2, "too_close_to_tell": 2}, "mean_difference": 0.28, "mean_absolute_difference_as_percent_of_the_mean_size": 3.8, "mean_absolute_difference_in_changes_between_members_as_percent_of_their_mean_size": 69.0}, "r²SCAN-D4 against ωB97M-V": {"on_each_member's_sign": {"agree": 5, "disagree": 0}, "on_each_pair's_order": {"agree": 6, "disagree": 2, "too_close_to_tell": 2}, "mean_difference": 0.38, "mean_absolute_difference_as_percent_of_the_mean_size": 5.1, "mean_absolute_difference_in_changes_between_members_as_percent_of_their_mean_size": 93.0}, "B2GP-PLYP-D3(BJ) against ωB97M-V": {"on_each_member's_sign": {"agree": 5, "disagree": 0}, "on_each_pair's_order": {"agree": 6, "disagree": 1, "too_close_to_tell": 3}, "mean_difference": 0.432, "mean_absolute_difference_as_percent_of_the_mean_size": 4.9, "mean_absolute_difference_in_changes_between_members_as_percent_of_their_mean_size": 66.2}, "CCSD(T) against ωB97M-V": {"on_each_member's_sign": {"agree": 3, "disagree": 0}, "on_each_pair's_order": {"agree": 2, "disagree": 1}, "mean_difference": 0.18, "mean_absolute_difference_as_percent_of_the_mean_size": 2.5, "mean_absolute_difference_in_changes_between_members_as_percent_of_their_mean_size": 53.2}}}, {"quantity": "the threshold at 0 K of dissociative attachment, with the electron on what remains, in eV", "methods_and_checks": ["A threshold is the least energy that an electron has to bring for the parts at rest, with no barrier or resonance calculated, and a negative one means that the step gives out energy. Single points in PySCF, in a triple-zeta basis with diffuse functions (quadruple zeta for CCSD(T)), on ωB97X-D3(BJ) structures, with a shared spin–orbit shift and, unless the value is vertical, zero-point energy. A member may never have been made. Each ion has the lowest form that any start reached. Other isomers weren't searched for, and may lie lower. Thresholds of attachment aren't checked against measurements."], "members": [{"member": "e⁻ + W(NH3) → W⁻ + NH3", "ωB97M-V": 0.12, "PBE0-D3(BJ)": 0.0, "r²SCAN-D4": -0.08, "B2GP-PLYP-D3(BJ)": 0.19, "CCSD(T)": -0.04}, {"member": "e⁻ + W(CO)2(NH3) → W(CO)2⁻ + NH3", "note": "In ωB97M-V, W(CO)2⁻ is a mixture of spins (⟨S²⟩ is 1.28, against 0.75 for a pure doublet), and no energy is corrected for that.", "ωB97M-V": -0.07, "PBE0-D3(BJ)": -0.11, "r²SCAN-D4": -0.2, "B2GP-PLYP-D3(BJ)": -0.08, "CCSD(T)": -0.3}, {"member": "e⁻ + W(CO)3(NH3) → W(CO)3⁻ + NH3", "ωB97M-V": -0.08, "PBE0-D3(BJ)": -0.21, "r²SCAN-D4": -0.28, "B2GP-PLYP-D3(BJ)": -0.16, "CCSD(T)": -0.27}, {"member": "e⁻ + W(CO)4(NH3) → W(CO)4⁻ + NH3", "ωB97M-V": -0.34, "PBE0-D3(BJ)": -0.49, "r²SCAN-D4": -0.6, "B2GP-PLYP-D3(BJ)": -0.37}, {"member": "e⁻ + W(CO)5(NH3) → W(CO)5⁻ + NH3", "ωB97M-V": -0.69, "PBE0-D3(BJ)": -0.83, "r²SCAN-D4": -0.94, "B2GP-PLYP-D3(BJ)": -0.65}], "agreement": {"margin": 0.05, "all methods": {"on_each_member's_sign": {"agree": 4, "disagree": 1}, "on_each_pair's_order": {"agree": 9, "disagree": 0, "too_close_to_tell": 1}}, "PBE0-D3(BJ) against ωB97M-V": {"on_each_member's_sign": {"agree": 4, "disagree": 0, "too_close_to_tell": 1}, "on_each_pair's_order": {"agree": 9, "disagree": 0, "too_close_to_tell": 1}, "mean_difference": -0.116, "mean_absolute_difference_as_percent_of_the_mean_size": 44.6, "mean_absolute_difference_in_changes_between_members_as_percent_of_their_mean_size": 12.7}, "r²SCAN-D4 against ωB97M-V": {"on_each_member's_sign": {"agree": 4, "disagree": 1}, "on_each_pair's_order": {"agree": 9, "disagree": 0, "too_close_to_tell": 1}, "mean_difference": -0.208, "mean_absolute_difference_as_percent_of_the_mean_size": 80.0, "mean_absolute_difference_in_changes_between_members_as_percent_of_their_mean_size": 16.4}, "B2GP-PLYP-D3(BJ) against ωB97M-V": {"on_each_member's_sign": {"agree": 5, "disagree": 0}, "on_each_pair's_order": {"agree": 9, "disagree": 0, "too_close_to_tell": 1}, "mean_difference": -0.002, "mean_absolute_difference_as_percent_of_the_mean_size": 17.7, "mean_absolute_difference_in_changes_between_members_as_percent_of_their_mean_size": 19.6}, "CCSD(T) against ωB97M-V": {"on_each_member's_sign": {"agree": 2, "disagree": 0, "too_close_to_tell": 1}, "on_each_pair's_order": {"agree": 2, "disagree": 0, "too_close_to_tell": 1}, "mean_difference": -0.193, "mean_absolute_difference_as_percent_of_the_mean_size": 214.8, "mean_absolute_difference_in_changes_between_members_as_percent_of_their_mean_size": 35.0}}}]}